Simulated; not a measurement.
{"formula": "CdZnSeS", "space_group": "R3m", "property": "band gap under pressure", "method": {"name": "r²SCAN, from cells of slightly less and more volume with the shape and atoms relaxed, at 0 K", "program": "dft", "known_error": "In our tests of r²SCAN on nine mostly stiff crystals without moments, the gap's dE/d ln V was on average 1.0 eV from the measured one and its dE/dP 7 meV per GPa, though a soft crystal's error per GPa can be many times that."}, "notes": ["The remaining notes are on the crystal's structure and ground state.", "The gap in r²SCAN is typically 20 to 30% too narrow, by our tests."], "values": {"gap_slope_with_pressure_meV_per_GPa": 25.4, "gap_slope_with_log_volume_eV": -1.52, "least_direct_gap_slope_with_log_volume_eV": -1.52, "hydrostatic_bulk_modulus_GPa": 59.8}, "structure": {"cell": {"a": 4.045, "c": 20.293}, "sites": [["Cd", "3a", 0, 0, 0], ["Zn", "3a", 0, 0, 0.4908], ["Se", "3a", 0, 0, 0.6111], ["S", "3a", 0, 0, 0.1246]], "relaxed_in": "r²SCAN", "starting_structure": "a calculated one from the Alexandria database"}, "ground_state": {"method": "r²SCAN", "program": "dft", "energy_above_hull_meV_per_atom": 86, "band_gap_eV": 1.11, "magnetic_order": "none"}, "notes_on_the_results": {"notes": ["With 2% less and more volume (steps of 0.02 in ln V), and the shape and atoms relaxed, the pressure changes by +1.25 and −1.14 GPa, which is a bulk modulus of 59.8 GPa. Each 1% of volume changes a by 0.38% and c by 0.24%.", "The r²SCAN gap changes by +31 meV when squeezed and by −30 meV when stretched, so dE/d ln V is −1.52 eV and dE/dP is 25.4 meV per GPa.", "The gap stays direct, so the least direct gap has nearly the same slope."]}, "run_times": {"this_property": ["r²SCAN relaxation in a fixed cell, 5 runs (4 atoms, 500 k-points): from 5 s (1 step) to 22 s (4 steps) on 4 vCPUs (AMD EPYC), summing to 67 s.", "r²SCAN single point with band energies, 3 runs (4 atoms, 108 k-points, bands at 39 k-points): 4 to 7 s each on 4 vCPUs (AMD EPYC), summing to 15 s.", "Together these used 5.5 vCPU-minutes."]}}